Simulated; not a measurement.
{"formula": "Au2SnBi", "space_group": "Pmmn", "property": "Mössbauer parameters", "of": {"nucleus": "197Au"}, "method": {"name": "r²SCAN+rVV10", "program": "dft", "known_error": "Those of linear gold(I) were 11 to 38% too small, and those of square-planar gold(III) up to 1.9 mm/s off, most of all where the measured one is near zero."}, "notes": ["Spin–orbit coupling is left out, which can move the gradients at and beside Au, Sn and Bi. In our tests it moved some heavy elements' by next to nothing, and Bi's in Bi₂Se₃ by over half."], "structure": {"origin_choice": 2, "cell": {"a": 4.388, "b": 5.561, "c": 7.837}, "sites": [["Au", "4e", 0.25, 0.5002, 0.2307], ["Sn", "2a", 0.25, 0.25, 0.9159], ["Bi", "2b", 0.25, 0.75, 0.5782]], "relaxed_in": "r²SCAN+rVV10", "starting_structure": "a calculated one from the Alexandria database"}, "values": {"sites": {"Au": {"isomer_shift_mm_per_s": null, "quadrupole_splitting_mm_per_s": -1.42, "Vzz_1e21_V_per_m2": -13.3, "asymmetry": 0.19, "Vzz_axis": "along b (towards a neighbouring Au)"}}}, "ground_state": {"method": "r²SCAN+rVV10", "program": "dft", "energy_above_hull_meV_per_atom": 0, "magnetic_order": "none"}, "notes_on_the_results": {"notes": ["The parameters are for atoms at rest. Velocities are for the γ ray of 77.3 keV. The splitting has the sign of eQVzz, for the ground level's tabulated quadrupole moment Q of +547 mb (Stone, IAEA, INDC(NDS)-0833, 2021).", "At Au the isomer shift comes out as +2.24 mm/s.", "By Löwdin's projections in the DFT code, Au's d orbitals hold 9.64 electrons, and dxy + dx²−y² − (dxz + dyz)/2 − dz² is 0.00, with z along the axis of Vzz. These counts move charge from anions to cations, so they compare only between sites with like neighbours, and to about 0.03 electron. A positive imbalance makes Vzz more positive, but uneven p orbitals, which aren't counted, often outweigh it.", "The isomer shift is against a source in Pt, from the density at the nucleus by a straight line that is fitted to the measured shifts of 12 sites. It misses those by nearly a fifth of their range, so the shift isn't given as a value."]}, "run_times": {"this_property": ["r²SCAN+rVV10 single point with electric field gradients (8 atoms, 2,112 k-points): 1.9 min on 4 vCPUs (Intel Xeon).", "r²SCAN+rVV10 single point with electric field gradients on a coarser k-mesh as a check (8 atoms, 960 k-points): 39 s on 4 vCPUs (Intel Xeon).", "r²SCAN+rVV10 single point (8 atoms, 480 k-points): 17 s on 16 vCPUs (AMD EPYC).", "Together these used 15 vCPU-minutes."]}}